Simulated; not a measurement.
{"material": "amorphous SiO₂/largely crystalline HfO₂ with an oxide layer of 75% Sr and 25% Ba", "family": "dipole layers between amorphous silica and largely crystalline hafnia", "design": {"dopant": "Ba", "codopant": "Sr", "share": 75}, "added_cations_1e14_per_cm2": {"Ba": 1.81, "Sr": 5.44}, "method": "Learned potentials made this structure. NEP89 quenched the two films, and PET-MAD relaxed them, and then, with every mass set to 25 u, melted the middle of the stack at 5000 K, held it at 3200 K for 4.5 ps, cooled it to 1400 K in 9 ps and then to 100 K, and relaxed it. r²SCAN at 500 eV (PAW, Γ point, dipole correction) then relaxed it for up to 12 steps, towards 0.12 eV/Å. Atoms tagged 0 stayed where the potentials put them, and those tagged 2 moved as one body. The undoped stacks' and crystalline oxides' values were calculated beforehand in the DFT code, with the same PAW files. A threshold shift is the vacuum step of a blank, which is the same stack with a layer of HfO₂, less this stack's.", "check_against_measurements": "This method missed its check: for six elements, differences between mean shifts were 0.32 V off, where 0.25 was allowed and predicting no change gives 0.44. That supports a large change's direction, and not its size. The other quantities are unchecked. No measured shift was compared for Ba. Measured with Sr alone, in other stacks: the most negative of five caps of unknown dose (Kirsch et al., Applied Physics Letters, 2008), whose shifts were 0.25 to 0.6 V in size (Sivasubramani et al., VLSI Symposium 2007).", "limits": "There is no silicon channel, gate metal or fixed charge, and the layer was put at the interface by hand. The potentials have no explicit long-range electrostatics. PET-MAD's energies favour large dipoles more than r²SCAN's do, so it probably exaggerates differences between layers. The slab's free faces can set its gap. The melt's height is fixed by an assumed volume for each oxide, which the added thickness mostly repeats.", "note": "This is one small glass. Its step scatters from glass to glass by 0.6 to 1.2 V, depending on the layer, so only the mean of many is a prediction. A state's shares are as the DFT code divides it among the atoms, and another division would give other shares.", "zero_of_the_shifts": "The blank only adds HfO₂ to HfO₂, which should shift nothing, yet its vacuum step lies 0.26 ± 0.05 V from that of the stack with no layer, for an unknown cause. So the zero of these shifts is unsure by about that much, and those from the blank were mostly more negative than the measured ones.", "threshold_shift_of_all_cells_V": {"mean": -1.08, "standard_error": 0.088, "cells": 127, "mean_from_the_stack_with_no_layer": -0.823}, "r2SCAN": {"vacuum_step_hafnia_less_silica_eV": -1.103, "slab_gap_eV": 3.937, "highest_filled_state_shares": {"Si": 0.0, "O": 0.93, "Hf": 0.05, "Ba": 0.01, "Sr": 0.0}, "lowest_empty_state_shares": {"Si": 0.0, "O": 0.4, "Hf": 0.6, "Ba": 0.0, "Sr": 0.0}, "threshold_shift_V": -0.514, "largest_force_left_eV_per_angstrom": 0.095, "dopants": {"Ba": {"effective_coordination_number": 5.34, "oxygen_bond_angstrom": 2.737, "share_of_its_oxygens_on_Si": 0.67, "share_of_its_oxygens_on_Hf": 0.5}, "Sr": {"effective_coordination_number": 5.24, "oxygen_bond_angstrom": 2.514, "share_of_its_oxygens_on_Si": 0.67, "share_of_its_oxygens_on_Hf": 0.42}}, "Si_O_Si_bridges": 41, "oxygens_on_one_Si": 14, "O_O_bonds": 0}, "structure_from_the_learned_potentials": {"cell_angstrom": [10.5, 10.5, 29.0], "elements": "Si O Si O O O O O O Si O O O O Si Si O Si O Si O O O O Si O Si Si O O Si O O Si Si Si O O O Si O Si O O O Si Si Si Si O O O O O O O O O O O Si Si O O Si O O Si O O O O Hf O O O O O O O O O O O Hf Hf Hf O Hf O O O O O Hf Hf O O Hf O Hf O O O Hf O O O O Hf Hf O O Hf O O O O Hf Hf O O Hf Hf O O Hf O O Hf O O O Hf Hf O O O Hf O Hf O Hf O Ba Sr Sr Sr Sr Sr O O O O Sr O Ba O O O", "tags": "1110101011001010111000011000011000001001101011011110011011100010000111001111212221121112122211122121222212112221222121112112111221111221122122221111111111111111", "positions_angstrom": [[4.635, 9.838, 11.228], [10.444, 1.025, 10.249], [2.396, 8.452, 12.947], [9.895, 1.526, 6.048], [4.458, 6.558, 15.596], [2.95, 8.216, 5.325], [3.76, 9.08, 12.342], [3.954, 6.67, 8.75], [7.178, 5.842, 15.852], [4.152, 6.085, 14.078], [7.539, 0.433, 5.279], [5.524, 9.154, 5.25], [1.416, 7.778, 11.774], [8.316, 4.594, 7.691], [7.568, 10.241, 11.521], [4.426, 3.384, 8.573], [0.248, 1.638, 12.974], [7.097, 5.067, 8.675], [2.031, 2.447, 10.284], [0.412, 2.685, 6.59], [1.203, 8.597, 7.237], [1.874, 0.763, 8.215], [1.94, 2.366, 6.174], [6.872, 6.613, 8.655], [8.574, 4.465, 11.565], [10.326, 4.081, 6.026], [7.068, 9.426, 5.721], [8.041, 10.284, 8.32], [0.317, 2.795, 8.219], [5.104, 8.762, 10.08], [9.903, 1.764, 11.648], [9.375, 7.399, 7.271], [2.1, 6.208, 6.82], [9.219, 7.242, 5.653], [4.06, 9.236, 5.98], [2.875, 1.327, 7.025], [0.974, 4.376, 15.966], [3.12, 4.274, 8.245], [8.546, 5.795, 5.328], [9.585, 7.647, 16.454], [5.989, 0.008, 11.809], [1.636, 7.568, 6.047], [8.064, 8.936, 12.302], [5.764, 4.244, 8.22], [7.52, 4.664, 10.268], [3.421, 2.001, 10.996], [8.265, 1.59, 6.156], [4.052, 8.251, 8.961], [1.442, 7.621, 10.175], [4.512, 2.986, 10.157], [7.731, 9.992, 9.875], [0.289, 7.352, 5.12], [3.415, 0.221, 5.981], [9.364, 5.857, 11.853], [2.584, 8.608, 9.609], [9.588, 9.929, 7.984], [7.697, 4.175, 12.879], [3.75, 0.48, 10.521], [8.416, 1.051, 11.922], [7.849, 1.303, 7.735], [10.303, 8.498, 8.034], [2.657, 5.803, 8.294], [1.603, 6.133, 9.517], [7.112, 9.356, 7.353], [8.732, 4.411, 6.147], [4.313, 8.902, 7.531], [8.168, 8.371, 5.119], [1.011, 1.731, 9.244], [1.659, 9.34, 14.012], [10.477, 8.104, 9.602], [4.19, 2.051, 7.671], [7.878, 3.098, 5.654], [4.257, 9.813, 18.356], [5.401, 6.286, 13.098], [0.721, 5.903, 20.103], [0.087, 8.942, 16.759], [0.73, 4.28, 23.88], [4.441, 3.13, 19.703], [4.231, 4.281, 23.88], [0.731, 9.53, 23.88], [9.483, 1.871, 21.871], [4.224, 0.617, 20.236], [9.994, 3.606, 18.687], [7.731, 9.529, 23.88], [7.761, 10.138, 17.683], [4.037, 4.594, 18.348], [5.862, 7.104, 19.794], [4.232, 9.529, 23.88], [2.445, 7.316, 19.733], [5.982, 9.847, 22.06], [5.98, 1.874, 21.871], [9.482, 9.846, 22.06], [6.448, 8.452, 18.441], [9.99, 7.041, 15.02], [0.769, 4.827, 17.829], [2.481, 8.379, 23.451], [4.228, 7.089, 23.818], [2.511, 6.102, 18.034], [9.482, 3.13, 23.453], [9.877, 6.549, 17.699], [4.232, 5.714, 22.35], [7.734, 4.28, 23.881], [7.734, 7.088, 23.821], [4.233, 1.84, 23.827], [9.558, 7.126, 19.766], [2.481, 4.598, 22.062], [9.104, 8.89, 18.942], [4.238, 8.392, 19.852], [9.482, 4.594, 22.058], [5.982, 3.129, 23.454], [9.482, 8.378, 23.452], [7.719, 0.693, 20.271], [0.732, 7.088, 23.824], [4.233, 0.467, 22.355], [2.476, 7.125, 21.867], [4.147, 5.881, 20.228], [0.732, 1.839, 23.826], [2.315, 8.857, 18.322], [6.074, 7.24, 16.649], [0.461, 9.794, 18.677], [2.483, 1.877, 21.872], [5.939, 0.589, 18.173], [9.25, 2.078, 19.651], [2.482, 3.131, 23.455], [0.792, 0.919, 20.086], [0.714, 8.429, 20.142], [2.666, 1.908, 19.647], [5.983, 4.597, 22.062], [5.982, 7.122, 21.868], [6.023, 1.815, 19.766], [7.749, 6.269, 20.198], [7.465, 2.961, 19.045], [4.72, 3.581, 16.851], [7.733, 0.464, 22.353], [0.731, 5.716, 22.351], [9.502, 0.762, 18.192], [5.626, 5.96, 18.138], [7.732, 1.838, 23.822], [0.733, 0.466, 22.354], [8.058, 8.338, 16.397], [7.734, 5.713, 22.351], [9.485, 7.122, 21.869], [5.982, 8.379, 23.45], [2.483, 9.85, 22.063], [2.908, 2.518, 15.236], [0.795, 5.356, 13.704], [7.783, 6.621, 13.712], [8.153, 7.41, 10.352], [2.429, 8.019, 16.054], [5.412, 3.975, 12.273], [2.216, 3.543, 18.542], [3.488, 4.626, 13.931], [2.81, 7.048, 13.715], [4.643, 8.946, 16.636], [7.157, 3.522, 16.641], [7.868, 0.68, 16.095], [9.643, 10.279, 14.357], [9.638, 3.305, 11.195], [2.831, 0.819, 18.007], [3.668, 2.241, 12.529]]}, "structure_after_r2SCAN": {"cell_angstrom": [10.5, 10.5, 29.0], "elements": "Si O Si O O O O O O Si O O O O Si Si O Si O Si O O O O Si O Si Si O O Si O O Si Si Si O O O Si O Si O O O Si Si Si Si O O O O O O O O O O O Si Si O O Si O O Si O O O O Hf O O O O O O O O O O O Hf Hf Hf O Hf O O O O O Hf Hf O O Hf O Hf O O O Hf O O O O Hf Hf O O Hf O O O O Hf Hf O O Hf Hf O O Hf O O Hf O O O Hf Hf O O O Hf O Hf O Hf O Ba Sr Sr Sr Sr Sr O O O O Sr O Ba O O O", "tags": "1110101011001010111000011000011000001001101011011110011011100010000111001111212221121112122211122121222212112221222121112112111221111221122122221111111111111111", "positions_angstrom": [[4.644, 9.85, 11.201], [10.462, 1.009, 10.245], [2.39, 8.483, 12.914], [9.895, 1.526, 6.048], [4.428, 6.49, 15.501], [2.95, 8.216, 5.325], [3.758, 9.102, 12.309], [3.954, 6.67, 8.75], [7.147, 5.796, 15.727], [4.124, 6.073, 13.97], [7.539, 0.433, 5.279], [5.524, 9.154, 5.25], [1.39, 7.824, 11.755], [8.316, 4.594, 7.691], [7.57, 10.238, 11.511], [4.426, 3.384, 8.573], [0.254, 1.712, 12.949], [7.086, 5.075, 8.654], [2.039, 2.449, 10.276], [0.412, 2.685, 6.59], [1.203, 8.597, 7.237], [1.874, 0.763, 8.215], [1.94, 2.366, 6.174], [6.854, 6.62, 8.617], [8.566, 4.454, 11.512], [10.326, 4.081, 6.026], [7.068, 9.426, 5.721], [8.041, 10.284, 8.32], [0.317, 2.795, 8.219], [5.115, 8.758, 10.07], [9.907, 1.776, 11.62], [9.375, 7.399, 7.271], [2.1, 6.208, 6.82], [9.219, 7.242, 5.653], [4.06, 9.236, 5.98], [2.875, 1.327, 7.025], [0.939, 4.36, 15.846], [3.12, 4.274, 8.245], [8.546, 5.795, 5.328], [9.565, 7.636, 16.32], [5.994, 0.021, 11.796], [1.636, 7.568, 6.047], [8.057, 8.922, 12.269], [5.764, 4.244, 8.22], [7.495, 4.675, 10.242], [3.432, 1.988, 10.971], [8.265, 1.59, 6.156], [4.056, 8.249, 8.957], [1.44, 7.632, 10.164], [4.517, 2.984, 10.149], [7.724, 9.997, 9.868], [0.289, 7.352, 5.12], [3.415, 0.221, 5.981], [9.362, 5.842, 11.783], [2.584, 8.61, 9.594], [9.588, 9.929, 7.984], [7.708, 4.148, 12.833], [3.774, 0.484, 10.462], [8.44, 1.034, 11.913], [7.849, 1.303, 7.735], [10.303, 8.498, 8.034], [2.657, 5.803, 8.294], [1.607, 6.136, 9.521], [7.112, 9.356, 7.353], [8.732, 4.411, 6.147], [4.313, 8.902, 7.531], [8.168, 8.371, 5.119], [1.015, 1.73, 9.239], [1.684, 9.384, 13.988], [10.475, 8.103, 9.593], [4.19, 2.051, 7.671], [7.878, 3.098, 5.654], [4.214, 9.787, 18.22], [5.387, 6.28, 13.006], [0.686, 5.88, 19.956], [0.053, 8.937, 16.621], [0.688, 4.266, 23.735], [4.412, 3.101, 19.538], [4.19, 4.267, 23.735], [0.689, 9.516, 23.736], [9.441, 1.857, 21.726], [4.181, 0.593, 20.087], [9.956, 3.589, 18.562], [7.69, 9.515, 23.735], [7.712, 10.103, 17.553], [4.0, 4.567, 18.194], [5.829, 7.07, 19.653], [4.191, 9.515, 23.735], [2.409, 7.295, 19.597], [5.94, 9.833, 21.916], [5.938, 1.86, 21.726], [9.441, 9.832, 21.915], [6.438, 8.408, 18.308], [9.982, 7.03, 14.891], [0.732, 4.808, 17.707], [2.439, 8.365, 23.306], [4.186, 7.075, 23.673], [2.475, 6.088, 17.891], [9.441, 3.116, 23.308], [9.865, 6.542, 17.559], [4.19, 5.7, 22.205], [7.692, 4.266, 23.736], [7.692, 7.074, 23.676], [4.191, 1.826, 23.682], [9.521, 7.108, 19.628], [2.44, 4.584, 21.917], [9.065, 8.861, 18.796], [4.207, 8.359, 19.702], [9.441, 4.58, 21.913], [5.94, 3.115, 23.309], [9.441, 8.364, 23.307], [7.678, 0.666, 20.123], [0.69, 7.074, 23.68], [4.191, 0.453, 22.21], [2.434, 7.111, 21.722], [4.102, 5.856, 20.082], [0.691, 1.825, 23.681], [2.27, 8.849, 18.202], [6.048, 7.19, 16.529], [0.415, 9.775, 18.549], [2.442, 1.863, 21.727], [5.899, 0.544, 18.037], [9.209, 2.052, 19.5], [2.44, 3.117, 23.31], [0.756, 0.896, 19.938], [0.668, 8.403, 20.009], [2.631, 1.888, 19.494], [5.941, 4.583, 21.917], [5.941, 7.108, 21.724], [5.984, 1.785, 19.619], [7.715, 6.246, 20.061], [7.425, 2.913, 18.878], [4.671, 3.558, 16.695], [7.691, 0.45, 22.208], [0.69, 5.702, 22.206], [9.465, 0.741, 18.041], [5.603, 5.911, 18.012], [7.69, 1.824, 23.678], [0.692, 0.452, 22.209], [8.032, 8.302, 16.25], [7.692, 5.699, 22.206], [9.443, 7.108, 21.724], [5.94, 8.365, 23.305], [2.441, 9.836, 21.918], [2.84, 2.483, 15.102], [0.788, 5.332, 13.588], [7.787, 6.633, 13.635], [8.14, 7.404, 10.312], [2.389, 7.943, 15.977], [5.415, 3.963, 12.245], [2.179, 3.527, 18.406], [3.436, 4.63, 13.775], [2.804, 7.065, 13.638], [4.606, 8.881, 16.526], [7.113, 3.472, 16.474], [7.806, 0.641, 15.964], [9.659, 10.282, 14.292], [9.612, 3.289, 11.107], [2.807, 0.814, 17.855], [3.692, 2.192, 12.503]]}, "run_times": ["melt and quench of 2 cells with the learned potential PET-MAD, 64 runs (160 atoms): 2,636 to 7,212 s each on 4 vCPUs (AMD EPYC, Intel Xeon).", "r²SCAN relaxation, 127 runs (160 atoms): 93 to 1,221 s each on 16 vCPUs (AMD EPYC, Intel Xeon).", "HSE06 single point, 4 runs (160 atoms): 686 to 1,504 s each on 16 vCPUs (AMD EPYC, Intel Xeon)."]}